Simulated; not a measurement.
{"formula": "Nb5Cr4Ru", "space_group": "P4/mmm", "property": "optical response and colour of a metal", "method": {"name": "r²SCAN", "program": "dft", "known_error": "In our tests on 21 metals, its reflectance near 633 nm missed the measured one by 4 percentage points in the median, but by 19 to 28 in copper, TiN and AuAl₂, and in an earlier test by 38 in VN."}, "notes": ["The spectrum is that of independent particles, without local fields or spin–orbit coupling. The free electrons' damping isn't calculated, but taken as 0.1 eV. The transitions between bands are smeared by 0.1 eV, and their lifetimes, which would smooth peaks and dips, are left out.", "A reflectance is a flat surface's at normal incidence, and the colour is that of its mirror reflection in daylight. They and ε are means over polarisations. The film is free-standing and has that mean ε, and the sunlight is AM1.5G. The sphere is far smaller than the wavelength, and a value for a range is a mean over photon energy.", "These are the figures of the magnetic order that is given, and can change much with that order. The plasma energy and colour can be far off if the moments are false.", "The lowest plasmon is taken as the first energy at which ε₁ rises through zero with an ε₂ under 2, or under 5 if that zero is sharp. The strongest peak of energy loss can lie far higher. Over 8 eV ε₁ often grazes zero, so the plasmon can be many eV wide, and another zero could have counted. Its energy hasn't been tested against measurement.", "The remaining notes are on the crystal's structure and ground state.", "r²SCAN puts the magnetic metals Cr, Fe and Co too low in energy beside many of their compounds, so one that has been made can seem unstable, most of all where that element is among its competing phases.", "r²SCAN can give a metal moments that are too large, or that the real one lacks, and can choose the wrong order."], "caution": "The crystal's structure or ground state is in some doubt; see the notes after the results.", "structure": {"cell": {"a": 3.107, "c": 15.592}, "sites": [["Nb", "1a", 0, 0, 0], ["Nb", "2g", 0, 0, 0.1997], ["Nb", "2g", 0, 0, 0.3953], ["Cr", "2h", 0.5, 0.5, 0.0993], ["Cr", "2h", 0.5, 0.5, 0.2992], ["Ru", "1d", 0.5, 0.5, 0.5]], "relaxed_in": "r²SCAN", "starting_structure": "a guess, made by putting other elements into a known structure and scaling its cell"}, "values": {"unscreened_plasma_energy_of_free_electrons_eV": 5.28, "least_unscreened_plasma_energy_over_polarisations_eV": 4.33, "polarisation_of_plasmon_and_onset": "across c", "lowest_plasmon_eV": 11.08, "interband_onset_eV": null, "reflectance_percent": {"450 nm": 59, "550 nm": 60, "633 nm": 58, "650 nm": 58}, "permittivity_at_633_nm": {"ε1": 10, "ε2": 34}, "interband_ε2": {"0.5 eV": 56, "0.75 eV": 31, "1 eV": 30, "1.25 eV": 28, "1.5 eV": 30, "2 eV": 34, "3 eV": 26, "5 eV": 18}, "colour_CIELAB": {"L*": 82, "a*": -1, "b*": 0, "C*": 1}, "sunlight_absorbed_by_an_opaque_piece_percent": 39, "daylight_through_a_10_nm_film_percent": 12, "width_of_hyperbolic_range_eV": 0.0, "absorption_of_a_small_sphere_in_water_um2_per_um3": {"400 to 700 nm": 8.3, "700 to 1350 nm": 4.2}, "mean_interband_ε2_from_800_to_2500_nm": 32}, "ground_state": {"method": "r²SCAN", "program": "dft", "energy_above_hull_meV_per_atom": 142, "magnetic_order": "ferromagnetic", "kind_of_order_is_decided_in_this_method": false}, "notes_on_the_results": {"notes": ["The free electrons' plasma energy is 5.28 eV (5.7 across c and 4.3 along c). The plasmon is given for light polarised across c, where the crystal conducts best. That polarisation's ε₁ first rises through zero at 1.10 eV, but with an ε₂ of 30 that is too damped to count as a plasmon. The lowest zero that is sharp, or has little loss, is the plasmon at 11.08 eV.", "Up to 8 eV, the mean ε₂ of the transitions between bands has a local peak of 35 at 2.1 eV. For light polarised across c, the ε₂ of the transitions between bands is already over 1 at 0.3 eV, the lowest energy that is looked at, so no onset is given. A clear window, in which it stays under 1 just above the plasmon, is looked for only where the plasmon lies under 5 eV.", "The absorption of a small sphere of it in water has no strong, clear peak between 0.5 and 5 eV, but rises to 26 μm² per μm³ by 5 eV. The sphere's plasmon needs ε₁ near −3.5 and a small ε₂.", "From 3.01 eV to 3.23 eV, ε₁ is negative for one polarisation and positive for another, and that is the widest of several such stretches. But to count as hyperbolic it has to be larger in size than ε₂ in both, and no such range is 0.05 eV wide. Within that stretch it comes nearest at 3.16 eV, where ε is −2.4 + 25i across c and 0.41 + 25i along c.", "The remaining notes are on the crystal's structure and ground state.", "The magnetic order is undecided, since the lowest states are too close to rank with confidence."]}, "run_times": {"this_property": ["r²SCAN single point with independent-particle optics (10 atoms, 576 k-points, 288-point k-mesh for the optics, 169 bands, k·p interpolation between the k-points, spin-polarised): 4.0 min on 4 vCPUs (AMD EPYC)."]}}